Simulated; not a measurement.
{"formula": "HfZrV2As2", "space_group": "I4mm", "property": "magnetic ground state among collinear orders", "method": {"name": "r²SCAN", "program": "dft", "known_error": "On metals of V to Ni other than oxides and halides in our tests, it told rightly whether a magnet has a net moment or is an antiferromagnet in 82 of 96, made strong magnets' net moments 14% too large on average, and gave moments to 13 of 22 that have no magnetic order. Its competing phases and elements may have used any of our builds. Put on one zero, their energies agreed within 0.13 meV per atom in nine of ten, but about one magnetic run in fifty ended in another state."}, "notes": ["The moments are spins alone, and a site's is that within a sphere whose radius is about 0.4 of its atom's shortest bond.", "The values with spin–orbit coupling rest on a further run, with no atom moved and the spins started along c. All the others leave it out.", "Plain r²SCAN's moments in the antiferromagnetic metals that we tested were about right where the measured ones are large, but 1 to 2 μB too high where those are about 2 μB or less. Plain r²SCAN also gives moments, small or large, to many metals that have no magnetic order."], "caution": "Some of these results are doubtful; see the notes after them.", "values": {"magnetic_order": "antiferromagnetic", "kind_of_order_is_decided_in_this_method": true, "net_moment_μB_per_formula_unit": 0.0, "site_moments_μB": {"V": [1.05, -1.05]}, "with_spin_orbit": {"sizes_of_spin_moments_μB": {"V": 1.05}}, "without_it_on_the_same_k_points": {"sizes_of_spin_moments_μB": {"V": 1.06}}, "list_of_orders": [{"order": "the ground state's order (spins opposed in all of the V–V pairs at 2.65 Å and all at 7.01 Å)", "energy_meV_per_magnetic_atom": -23}, {"order": "spins opposed in all of the V–V pairs at 2.65 Å and half at 7.01 Å", "energy_meV_per_magnetic_atom": -17.3}, {"order": "spins opposed in all of the V–V pairs at 2.65 Å and none at 7.01 Å", "energy_meV_per_magnetic_atom": -16.6}, {"order": "no moments", "energy_meV_per_magnetic_atom": 0}]}, "structure": {"cell": {"a": 3.754, "c": 14.117}, "sites": [["Hf", "2a", 0, 0, 0], ["Zr", "2a", 0, 0, 0.348], ["V", "4b", 0, 0.5, 0.1732], ["As", "2a", 0, 0, 0.5454], ["As", "2a", 0, 0, 0.8014]], "relaxed_in": "r²SCAN", "starting_structure": "a calculated one from the Open Quantum Materials Database"}, "ground_state": {"method": "r²SCAN", "program": "dft", "energy_above_hull_meV_per_atom": 7}, "notes_on_the_results": {"notes": ["By their coarse meshes of k-points, the list's energies can be several meV off.", "Spins are opposed in all of the V–V pairs at 2.65 Å and in none at 3.75 Å. The spins form alternating (101) layers, 1.8 Å apart. Only some starts reach its moments, and DFT often gives such a metal moments that the real one lacks, so this one's may not be real.", "This is the lowest state found from 11 collinear starts. The list's distances and energies, per V, are from rougher runs with fewer k-points, on the structure relaxed from parallel spins. With the two compared states relaxed and with the full k-points, this state lies 26 meV per V below the state without moments."]}}